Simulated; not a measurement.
{"formula": "Hf3Ga2Sb", "space_group": "Pbcm", "property": "surface energy and work function", "of": {"face": "(1 0 0)", "termination": "Sb, with Hf at 0.29 Å beneath it as cut"}, "method": {"name": "r²SCAN on a slab", "program": "dft", "known_error": "In our r²SCAN tests, work functions were 0.2 eV too low on average and up to 0.7 (37 faces of 16 crystals), and five elements' mean surface energies within 21% of measurement; compounds' are untested."}, "notes": ["The surface stress is rough: in our test on one face of a metal, it went from 0.8 to 1.9 N/m with the mesh and the thickness.", "The cut breaks 24.4 Hf–Sb (2.93 to 3.05 Å) and 16.3 Hf–Hf (3.46 Å) bonds per nm², for the two new faces together.", "The slab is bare and stoichiometric. A learned potential (PET-OMat) chose its cut and starting positions, from which r²SCAN relaxed it. A reconstruction may have been missed, and no other thickness was tried.", "The values leave out spin–orbit coupling."], "structure": {"cell": {"a": 9.324, "b": 8.7, "c": 5.653}, "sites": [["Hf", "4c", 0.118, 0.25, 0], ["Hf", "4d", 0.1976, 0.619, 0.25], ["Hf", "4d", 0.3905, 0.0296, 0.25], ["Ga", "4c", 0.5723, 0.25, 0], ["Ga", "4d", 0.3557, 0.3566, 0.25], ["Sb", "4d", 0.0871, 0.9474, 0.25]], "relaxed_in": "r²SCAN", "starting_structure": "a calculated one from the Materials Cloud three-dimensional crystals database, as copied in the data set Massive Atomic Diversity", "slab": {"atoms": 48, "thickness_A": 18.6, "surface_cell": {"a": 5.65, "b": 8.7, "gamma": 90.0}}}, "values": {"surface_energy_J_per_m2": 1.25, "work_function_eV": 4.07, "tensile_surface_stress_averaged_over_directions_N_per_m": 3.7, "outer_atoms_move_out_from_slab_middle_A": {"Sb": 0.14}}, "ground_state": {"method": "r²SCAN", "program": "dft", "energy_above_hull_meV_per_atom": 0, "magnetic_order": "none"}, "run_times": {"this_property": ["The learned potential PET-OMat, first guess at the structure, which DFT may not use (24 atoms): 9 s on 4 vCPUs (AMD EPYC).", "The learned potential PET-OMat, screening and relaxations of candidate slabs, 3 runs (at most 112 atoms): from 67 s (1 face) to 3.5 min (12 faces) on 16 vCPUs (AMD EPYC), summing to 6.1 min.", "r²SCAN relaxation in a fixed cell, 3 runs (48 atoms, cell with vacuum): from 67 s (28 k-points, 6 steps) to 75 s (35 k-points, 5 steps) on 16 vCPUs, summing to 3.5 min.", "r²SCAN single point, 6 runs: from 36 s (24 atoms, 490 k-points) to 2.6 min (24 atoms, 480 k-points) on 16 vCPUs, summing to 8.7 min.", "Together these used 4.9 vCPU-hours.", "These runs were for 3 cuts of its faces together."]}}